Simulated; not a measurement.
{"formula": "CdMn2TiO6", "space_group": "R3", "property": "band gap", "method": {"name": "HSE06, without phonons or spin–orbit coupling", "program": "dft", "known_error": "In our tests on 44 magnetic insulators of 3d metals, HSE06 missed the measured gap, mostly an edge of absorption, by 0.7 eV on average, and was usually too wide."}, "notes": ["The least direct gap is taken within one spin.", "HSE06's band edges were sought on its k-mesh, at points where the ground state's bands lie at or near their edges, and where its own levels pointed to a narrower gap. So a place that symmetry doesn't fix is usually taken from those bands, and is only rough.", "Coordinates of k are in the reciprocal axes of the conventional cell.", "The remaining notes are on the crystal's structure and ground state.", "r²SCAN+U can choose the wrong magnetic order, or give one to a crystal that really has none."], "values": {"band_gap_eV": 1.86, "gap_type": "indirect", "valence_top_at": "zone-boundary point k = (0.5, 0, 0.5)", "conduction_bottom_at": "zone-boundary point k = (0, 0.5, 1)", "least_direct_gap_eV": 2.08, "least_direct_gap_at": "near k = (0.39, 0.16, 0.26)", "sizes_of_the_largest_moments_within_atomic_spheres_μB": {"Mn": 4.13}}, "structure": {"cell": {"a": 5.144, "c": 14.407}, "sites": [["Cd", "3a", 0, 0, 0], ["Mn", "3a", 0, 0, 0.2126], ["Mn", "3a", 0, 0, 0.7272], ["Ti", "3a", 0, 0, 0.5211], ["O", "9b", 0.0138, 0.6998, 0.1309], ["O", "9b", 0.072, 0.3439, 0.2814]], "relaxed_in": "r²SCAN+U (U = 1.7 eV on Mn and 1.4 eV on Ti)", "starting_structure": "a calculated one from the Alexandria database"}, "ground_state": {"method": "r²SCAN+U", "program": "dft", "energy_above_hull_meV_per_atom": 28, "band_gap_eV": 1.06, "magnetic_order": "ferromagnetic"}, "notes_on_the_results": {"notes": ["Both edges belong to the majority spin.", "The remaining notes are on the crystal's structure and ground state.", "The gap depends on the magnetic order: on the k-points of the final runs in r²SCAN+U, an order with opposed spins at +2.7 meV per Mn has a gap about 0.4 eV wider than the given order's."]}, "run_times": {"this_property": ["HSE06 single point with band energies (10 atoms, 4×4×4 k-mesh, bands at 3 k-points, spin-polarised): 56 s on 16 vCPUs (Intel Xeon)."]}}